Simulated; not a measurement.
{"formula": "CaAu2Sn2", "space_group": "P4/nmm", "property": "optical response and colour of a metal", "method": {"name": "r²SCAN", "program": "dft", "known_error": "In our tests on 21 metals, its reflectance near 633 nm missed the measured one by 4 percentage points in the median, but by 19 to 28 in copper, TiN and AuAl₂, and in an earlier test by 38 in VN."}, "notes": ["The spectrum is that of independent particles, without local fields or spin–orbit coupling. The free electrons' damping isn't calculated, but taken as 0.1 eV. The transitions between bands are smeared by 0.1 eV, and their lifetimes, which would smooth peaks and dips, are left out.", "A reflectance is a flat surface's at normal incidence, and the colour is that of its mirror reflection in daylight. They and ε are means over polarisations. The film is free-standing and has that mean ε, and the sunlight is AM1.5G. The sphere is far smaller than the wavelength, and a value for a range is a mean over photon energy. The dip is the lowest clear local minimum from 390 to 750 nm, and its place is only rough.", "r²SCAN puts the filled d bands of Au too high, so any transitions from them begin too low, in a true metal by some tenths of an eV.", "The lowest plasmon is taken as the first energy at which ε₁ rises through zero with an ε₂ under 2, or under 5 if that zero is sharp. The strongest peak of energy loss can lie far higher. Over 8 eV ε₁ often grazes zero, so the plasmon can be many eV wide, and another zero could have counted. Its energy hasn't been tested against measurement."], "structure": {"origin_choice": 2, "cell": {"a": 4.587, "c": 11.525}, "sites": [["Ca", "2c", 0.25, 0.25, 0.2322], ["Au", "2a", 0.75, 0.25, 0], ["Au", "2c", 0.25, 0.25, 0.6404], ["Sn", "2b", 0.75, 0.25, 0.5], ["Sn", "2c", 0.25, 0.25, 0.8687]], "relaxed_in": "r²SCAN", "starting_structure": "a calculated one from the Open Quantum Materials Database"}, "values": {"unscreened_plasma_energy_of_free_electrons_eV": 5.35, "least_unscreened_plasma_energy_over_polarisations_eV": 5.2, "polarisation_of_plasmon_and_onset": "none, as they are those of the mean ε", "lowest_plasmon_eV": 12.09, "interband_onset_eV": null, "reflectance_percent": {"450 nm": 51, "550 nm": 51, "633 nm": 47, "650 nm": 49}, "permittivity_at_633_nm": {"ε1": -1.5, "ε2": 13}, "dip_in_reflectance": {"wavelength_nm": 620, "reflectance_percent": 47}, "interband_ε2": {"0.5 eV": 66, "0.75 eV": 34, "1 eV": 20, "1.25 eV": 28, "1.5 eV": 14, "2 eV": 13, "3 eV": 14, "5 eV": 5.7}, "plasmonic_quality_−ε1/ε2_at_633_nm": 0.12, "colour_CIELAB": {"L*": 76, "a*": -2, "b*": -1, "C*": 2}, "sunlight_absorbed_by_an_opaque_piece_percent": 37, "daylight_through_a_10_nm_film_percent": 31, "width_of_hyperbolic_range_eV": 0.0, "absorption_of_a_small_sphere_in_water_um2_per_um3": {"400 to 700 nm": 18, "700 to 1350 nm": 6.6}, "mean_interband_ε2_from_800_to_2500_nm": 29}, "ground_state": {"method": "r²SCAN", "program": "dft", "energy_above_hull_meV_per_atom": 38, "magnetic_order": "none"}, "notes_on_the_results": {"notes": ["The free electrons' plasma energy is 5.35 eV (5.4 across c and 5.2 along c). With the transitions between bands, the lowest plasmon lies at 12.09 eV, where the mean ε₁ rises through zero and ε₂, with the free electrons' part, is 0.98.", "Up to 8 eV, the mean ε₂ of the transitions between bands has a local peak of 14 at 2.6 eV. It is already over 1 at 0.3 eV, the lowest energy that is looked at, so no onset is given. A clear window, in which it stays under 1 just above the plasmon, is looked for only where the plasmon lies under 5 eV.", "At 633 nm, by axis, ε is −2.6 + 16i across c and 0.58 + 7.2i along c. Depending on the polarisation, it reflects 53% across c and 35% along c, a contrast of 18 points.", "Between 0.5 and 5 eV, a small sphere of it in water absorbs with its most prominent peak at 1.85 eV, where its cross-section for each volume is 18 μm² per μm³ and ε is −2.4 + 7.3i for the polarisation that absorbs most. By 5 eV that cross-section has risen further, to 87. The sphere's plasmon needs ε₁ near −3.5 and a small ε₂.", "From 1.94 eV to 2.66 eV, ε₁ is negative for one polarisation and positive for another. But to count as hyperbolic it has to be larger in size than ε₂ in both, and no such range is 0.05 eV wide. Within that stretch it comes nearest at 2.24 eV, where ε is −4.6 + 15i across c and 5.4 + 12i along c."]}, "run_times": {"this_property": ["r²SCAN single point with independent-particle optics (10 atoms, 256 k-points, 128-point k-mesh for the optics, 156 bands, k·p interpolation between the k-points): 3.2 min on 4 vCPUs (Intel Xeon)."]}}